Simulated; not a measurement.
{"formula": "RhTe2", "space_group": "P-3m1", "property": "shifts of the vibrations at Γ with pressure", "method": {"name": "harmonic modes at Γ, from force constants by displacements in r²SCAN+rVV10, in cells with 2% less and more volume, with the shape and atoms relaxed", "program": "The DFT code, with our own scripts for the modes and their slopes", "known_error": "In our only test on a metal, Sb, the slope was nearly twice the measured one, while in 14 insulators without moments, half of 62 measured slopes, all under 10 cm⁻¹ per GPa, were met within 0.4."}, "notes": ["A Grüneisen parameter is −d ln ν/d ln V, and a slope is that times the frequency over the bulk modulus, both at zero pressure and 0 K.", "In our tests, two codes' Grüneisen parameters differed by up to 0.15 for lines above 170 cm⁻¹, and mostly by up to 0.4 for those from 90 to 150, and none under 90 was compared. For a line near 90 cm⁻¹ that pressure softens fast, they were −5.9 and −4.4.", "In our tests on 20 non-magnetic metals in r²SCAN, 1.5 times the k-points along each axis changed the highest line's Grüneisen parameter by 3% or less in 18, and by 10 and 14% in the other two.", "The k-points can move a metal's low modes far: in our tests a denser mesh raised one by half in one metal, and made a large imaginary one real in another.", "The values leave out spin–orbit coupling.", "The remaining notes are on the crystal's structure and ground state.", "A real form can lie above another if it is made at high pressure or temperature. DFT can also misrank two forms, as r²SCAN puts rutile above anatase, and hcp Co above bcc."], "caution": "Some of these results are doubtful; see the notes after them.", "structure": {"cell": {"a": 3.922, "c": 5.405}, "sites": [["Rh", "1a", 0, 0, 0], ["Te", "2d", "1/3", "2/3", 0.254]], "relaxed_in": "r²SCAN+rVV10", "starting_structure": "a calculated one from the Materials Project"}, "values": {"highest_mode_slope_cm-1_per_GPa": 4.6, "highest_mode_gruneisen_parameter": 1.27, "least_gruneisen_parameter_of_modes_from_50_cm-1": 0.7, "modes": [{"frequency_cm-1": 115, "symmetry": "Eg", "allowed_in": "Raman", "gruneisen_parameter": 0.7, "slope_cm-1_per_GPa": 1.6, "kinetic_energy_and_motion": "Te 100%"}, {"frequency_cm-1": 148, "symmetry": "A1g", "allowed_in": "Raman", "gruneisen_parameter": 1.6, "slope_cm-1_per_GPa": 4.3, "kinetic_energy_and_motion": "Te 100%"}, {"frequency_cm-1": 176, "symmetry": "A2u", "allowed_in": "infrared", "gruneisen_parameter": 1.05, "slope_cm-1_per_GPa": 3.5, "kinetic_energy_and_motion": "Rh 71%, Te 29%; stretches Rh–Te"}, {"frequency_cm-1": 194, "symmetry": "Eu", "allowed_in": "infrared", "gruneisen_parameter": 1.27, "slope_cm-1_per_GPa": 4.6, "kinetic_energy_and_motion": "Rh 71%, Te 29%; stretches Rh–Te"}], "bulk_modulus_GPa": 54, "percent_change_of_axes_for_1_percent_of_volume": {"a": 0.16, "c": 0.69}}, "ground_state": {"method": "r²SCAN+rVV10", "program": "dft", "energy_above_hull_meV_per_atom": 38, "magnetic_order": "none"}, "notes_on_the_results": {"notes": ["If it's really a metal, free electrons largely hide the infrared lines.", "A separate calculation of its harmonic spectrum, by frozen waves, found no imaginary mode at its own wavevectors.", "The remaining notes are on the crystal's structure and ground state.", "The crystal lies 38 meV per atom above another structure of this formula, one built by analogy with a form of IrTe₂, in space group C2/m."]}, "run_times": {"this_property": ["r²SCAN+rVV10 relaxation in a fixed cell, 7 runs (3 atoms, 3,468 k-points): from 8 s (1 step) to 13 s (3 steps) on 16 vCPUs (AMD EPYC), summing to 70 s.", "r²SCAN+rVV10 finite-difference Γ-point phonons with their ground state, 3 runs (3 atoms, 3,468 k-points): 35 to 55 s each on 16 vCPUs (AMD EPYC), summing to 2.1 min.", "Together these used 53 vCPU-minutes."]}}